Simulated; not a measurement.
{"formula": "SrO3", "space_group": "Aea2", "property": "point defect", "of": {"defect": "F on O's site", "site": ["O", "8b", 0.1199, 0.1432, 0.6168]}, "method": {"name": "DD-RSH-CAM supercell at one k-point, with the atoms held where r²SCAN left them after a search in PBEsol, and corrected for its size", "program": "VASP 6.6.1, with our DFT code for the band gap and the permittivities, and pydefect 0.10.1 for the correction", "known_error": "Seventeen donors' levels were 0.19 eV from measured ones on average, but the six deeper than 0.1 eV were 0.4 off and the worst 1.7."}, "notes": ["Only the nearest neighbours are listed, so longer bonds may be left out.", "In our tests on nine oxides of Zn, Cd or main-group metals, DD-RSH-CAM's gap was always wider than the measured one, by 0.7 eV on average. So this gap may be too wide, and levels may lie nearer one edge or both than is given.", "The remaining notes are on the crystal's structure and ground state.", "The gap in r²SCAN is typically 20 to 30% too narrow, by our tests."], "caution": "Some of these results are doubtful; see the notes after them.", "structure": {"cell": {"a": 5.862, "b": 6.533, "c": 5.952}, "sites": [["Sr", "4a", 0, 0, 0], ["O", "4a", 0, 0, 0.4729], ["O", "8b", 0.1199, 0.1432, 0.6168]], "relaxed_in": "r²SCAN", "starting_structure": "a calculated one, made by putting other elements into a structure from the Materials Project or the Crystallography Open Database and relaxing it with the learned potential PET-OMat"}, "values": {"host_band_gap_eV": 7.3, "stable_charges": [0, -1], "further_charges_may_be_stable": true, "transition_levels": [{"charges": "0/-1", "above_valence_band_eV": 3.11, "below_conduction_band_eV": 4.2}]}, "ground_state": {"method": "r²SCAN", "program": "our DFT code", "energy_above_hull_meV_per_atom": 71, "magnetic_order": "none"}, "notes_on_the_results": {"notes": ["Charges from +1 to −1 were calculated, in a supercell of 64 atoms whose images lie 10.6 Å apart. There, at one mean-value k-point, away from Γ, VASP relaxed ten defect structures with PBEsol, and then, with r²SCAN, the best at each charge that the defect held. A relaxation stops, often at its first step in the second functional, once it is predicted to gain under 4 meV more in the first or 8 meV in the second, and that gain is counted. One that runs out of steps may have up to 50 meV left. The size correction (after Kumagai and Oba) uses a static permittivity of 6.2 to 13.3 by axis. Of two sites it is on the one that is lowest at a charge of +1, by 2.15 eV in PBEsol. Its other charges were started only there, and on another site its levels may differ.", "VASP then ran DD-RSH-CAM on two of the defect's structures and on the perfect cell, with the atoms held. Those are the states that were stable in r²SCAN or might become so, and the hybrid hasn't tested any other charge. The valence-band top is the perfect cell's highest level, moved by r²SCAN's step from its k-point to the true top, and the gap of 7.3 eV is DD-RSH-CAM's by our DFT code. DD-RSH-CAM's share of exact exchange falls from 100% at short range to 35% at long range, which is the inverse of the crystal's electronic permittivity, and is half way between at 0.3 Å.", "As the Fermi level rises through the gap, the defect's charge goes from 0 to −1. (0/−1) lies 3.11 eV above the valence-band top and 4.20 eV below the conduction-band bottom. No positive state was found to be stable in the gap (but no starting structure put a second hole into the first one's distortion).", "Counting from the valence-band top, the study from r²SCAN's energies, in HSE06's gap of 4.5 eV, has (0/−1) at 1.72 eV. That puts (0/−1) 2.76 eV below HSE06's conduction-band bottom. That study's energy at a charge of 0 isn't plain r²SCAN's, whose self-interaction tends to spread a carrier. The trapped hole's energy is taken from its orbital, as calculated in the same structure without that carrier.", "At a charge of 0, with one unpaired electron and 98% of the atoms' spin on two O, it has 3 Sr at 2.43 to 2.46 Å and 6 O at 2.67 to 2.96 Å, where O had 1 O at 1.45 Å and 3 Sr at 2.51 to 2.56 Å, and lies 0.8 Å off the site. At a charge of −1, it has 4 Sr at 2.43 to 2.69 Å and 6 O at 2.76 to 2.93 Å, where O had 1 O at 1.45 Å and 3 Sr at 2.51 to 2.56 Å, and lies 1.0 Å off the site.", "At a charge of 0, DD-RSH-CAM leaves a force of 1.8 eV/Å, net of any in the perfect cell, on an atom, so that state might gain up to some tenths of an eV by relaxing. With self-interaction taken out, the study in r²SCAN traps a hole 1.72 eV from the valence-band top, at a charge of 0. Methods can differ by half an eV or more on such a carrier, even on one structure."]}, "run_times": {"this_property": ["Our DFT code, r²SCAN DFPT permittivity and Born charges with their ground state (8 atoms, 128 k-points, further k-points of its own for the field's response): 19 s on 4 vCPUs (Intel Xeon 6975P-C).", "Our DFT code, RPA@r²SCAN dielectric matrix at one q-point with its ground state (8 atoms, 4 k-points, 1,023 empty bands, 150 eV screening cutoff): 5 s on 16 vCPUs (AMD EPYC).", "Our DFT code, DD-RSH-CAM single point (8 atoms, 108 k-points): 13 s on 16 vCPUs (Intel Xeon 6975P-C).", "Our DFT code, r²SCAN single point (8 atoms, 96 k-points): 3 s on 4 vCPUs (AMD EPYC 9R45).", "Our DFT code, HSE06 single point (8 atoms, 108 k-points): 20 s on 16 vCPUs (AMD EPYC).", "Our DFT code, r²SCAN single point with band energies (8 atoms, 245 k-points, bands at 4 k-points): 8 s on 4 vCPUs (Intel Xeon 6975P-C).", "Our DFT code, r²SCAN DFPT Γ-point phonons, permittivity and Born charges with their ground state (8 atoms, 128 k-points, further k-points of its own for the field's response): 54 s on 4 vCPUs (Intel Xeon 6975P-C).", "pydefect, finite-size charge corrections, 22 runs: 2 to 4 s each on 4 vCPUs (AMD EPYC), summing to 55 s.", "Its runs, timed or not, include those on the perfect crystal, and the semilocal search for the defect's structures."]}}